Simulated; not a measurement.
{"formula": "TlMnF3", "space_group": "Pm-3m", "property": "orbital make-up of the electronic states", "method": {"name": "r²SCAN+U (U = 1.7 eV on Mn), with Löwdin's projections of the states", "program": "our DFT code", "known_error": "In our tests on eleven compounds of Cr to Ni, VASP's U, which acts on other orbitals than our DFT code's, gave the d states 1 to 9 points more of the valence edge, in one made the lowest empty state another band's, and moved the d states' centre up by up to 0.4 eV and the anion's p down by up to 0.6 in the five where those were compared, while another choice of orbitals often changes a share by 10 to 60% of itself."}, "notes": ["Our DFT code projects the states on free atoms' orbitals, made orthogonal by Löwdin's method, and our own script averages over energy, so counts and shares are approximate.", "A shell's centre is the mean energy of the middle 80% of its filled states, over all its element's atoms, and its marks are the means around their 10% and 90% points. Its count includes its share of the bonds, so a formally empty shell has one too.", "What a shell has below the lowest energy that is counted, as in the 2s bands of N, O and F, is left out, so its count can be short.", "Energies are from the valence-band top, and states are counted down to −12 eV, or −17 for Tl 6s. A shell may have gaps between its marks, so its centre is a mean and needn't be a level. Weight in a distant band can pull a mark far out, and the centre too.", "The U lowers the filled states of the shell that it acts on and raises the empty ones, so these figures depend on its size.", "The shares of the highest filled and the lowest empty state are means over any states that are degenerate with them. Those within 0.3 eV can differ, since a flatter band nearby can outweigh that state.", "The rest of the states lies in shells that aren't named, such as most elements' outer s, or in no orbital, as between the atoms. Most metals' empty p shells aren't projected on, so their neighbours' counts and shares take in part of that weight.", "These states are calculated without spin–orbit coupling, which would split Tl 6p.", "The remaining notes are on the crystal's structure and ground state.", "In our tests on five chlorides and bromides, the gap in r²SCAN with a U was up to 1.5 eV too narrow. We have tested no fluoride, whose gap may be several eV too narrow.", "With spin–orbit coupling a gap in r²SCAN+U is usually too narrow, so it needn't be nearer the real one than the gap without.", "r²SCAN+U can choose the wrong magnetic order, or give one to a crystal that really has none."], "structure": {"cell": {"a": 4.242}, "sites": [["Tl", "1a", 0, 0, 0], ["Mn", "1b", 0.5, 0.5, 0.5], ["F", "3c", 0, 0.5, 0.5]], "relaxed_in": "r²SCAN+U (U = 1.7 eV on Mn)", "starting_structure": "a calculated one from the Materials Project"}, "values": {"filled_shells": {"Tl 6s": {"electrons_per_atom": 1.9, "centre_eV": -3.13, "lower_mark_eV": -5.6, "upper_mark_eV": -1.4}, "Tl 6p": {"electrons_per_atom": 0.5, "centre_eV": -4.26, "lower_mark_eV": -5.3, "upper_mark_eV": -2.4}, "Mn 3d": {"electrons_per_atom": 5.1, "centre_eV": -1.5, "lower_mark_eV": -5.0, "upper_mark_eV": 0.0}, "F 2p": {"electrons_per_atom": 5.7, "centre_eV": -4.0, "lower_mark_eV": -5.4, "upper_mark_eV": -2.2}}, "shares_within_0.3_eV_of_the_valence_band_top_percent": {"Mn 3d": 74, "F 2p": 23, "the rest": 3}, "shares_within_0.3_eV_of_the_conduction_band_bottom_percent": {"Tl 6p": 75, "F 2p": 5, "Mn 3d": 3, "Tl 6s": 1, "the rest": 16}, "shares_of_the_highest_filled_state_percent": {"Mn 3d": 71, "F 2p": 27, "the rest": 2}, "shares_of_the_lowest_empty_state_percent": {"Tl 6p": 76, "F 2p": 4, "Mn 3d": 4, "the rest": 16}}, "ground_state": {"method": "r²SCAN+U", "program": "our DFT code", "energy_above_hull_meV_per_atom": 0, "magnetic_order": "antiferromagnetic"}, "run_times": {"this_property": ["Our DFT code, r²SCAN+U single point with density of states (10 atoms, 5×5×5 k-mesh, 12×12×12 k-mesh for the density of states, spin-polarised): 10 s on 16 vCPUs (AMD EPYC)."]}}